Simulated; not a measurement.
{"formula": "Pd7P", "space_group": "Aea2", "property": "orbital make-up of the electronic states", "method": {"name": "r²SCAN, with Löwdin's projections of the states", "program": "our DFT code", "known_error": "In our tests on 61 crystals, our DFT code and VASP agreed within 0.05 eV on a centre and 1 point on a share nine times in ten, but another choice of orbitals often changes a share by 10 to 60% of itself, and typically moves a centre by 0.1 eV, or by 0.3 for an early metal's d and 0.7 for a metal's p."}, "notes": ["Our DFT code projects the states on free atoms' orbitals, made orthogonal by Löwdin's method, and our own script averages over energy, so counts and shares are approximate.", "A shell's centre is the mean energy of the middle 80% of its filled states, over all its element's atoms, and its marks are the means around their 10% and 90% points. Its count includes its share of the bonds, so a formally empty shell has one too.", "Energies are from the Fermi level, and states are counted down to −12 eV, or −17 for P 3p. A shell may have gaps between its marks, so its centre is a mean and needn't be a level. Weight in a distant band can pull a mark far out, and the centre too.", "Densities of states are of both spins, and are converged to about 5%, except beside narrow peaks and in dips. Those at the Fermi level are averaged over about 0.1 eV, so beside a steep edge they take in its tail.", "The rest of the states lies in shells that aren't named, such as most elements' outer s, or in no orbital, as between the atoms. Most metals' empty p shells aren't projected on, so their neighbours' counts and shares take in part of that weight."], "values": {"filled_shells": {"Pd 4d": {"electrons_per_atom": 9.3, "centre_eV": -2.65, "lower_mark_eV": -4.7, "upper_mark_eV": -0.7}, "P 3p": {"electrons_per_atom": 3.2, "centre_eV": -5.63, "lower_mark_eV": -6.7, "upper_mark_eV": -1.9}}, "states_at_the_fermi_level_per_eV_per_atom": 0.52, "mean_states_per_eV_per_atom_in_ranges_from_the_fermi_level": {"−1.5 to 0 eV": 1.5, "−0.3 to 0 eV": 0.72, "0 to 0.3 eV": 0.48, "0 to 1.5 eV": 0.38}, "shares_at_the_fermi_level_percent": {"Pd 4d": 76, "P 3p": 7, "the rest": 17}, "states_at_the_fermi_level_per_eV_per_atom_of_its_element": {"Pd 4d": 0.46, "P 3p": 0.28}}, "structure": {"cell": {"a": 9.057, "b": 9.77, "c": 5.387}, "sites": [["Pd", "4a", 0, 0, 0], ["Pd", "8b", 0.0447, 0.2342, 0.2635], ["Pd", "8b", 0.1914, 0.1095, 0.6488], ["Pd", "8b", 0.2156, 0.3691, 0.9098], ["P", "4a", 0, 0, 0.4257]], "relaxed_in": "r²SCAN", "starting_structure": "a calculated one from the Open Quantum Materials Database"}, "ground_state": {"method": "r²SCAN", "program": "our DFT code", "energy_above_hull_meV_per_atom": 64, "magnetic_order": "none"}, "notes_on_the_results": {"notes": ["Within 1.5 eV of the Fermi level the density of states, per eV and atom and averaged over about 0.1 eV, is highest (1.96) at −0.60 eV. Within 1.5 eV of the Fermi level it is lowest (0.28) at +0.95 eV."]}, "run_times": {"this_property": ["Our DFT code, r²SCAN single point with density of states (16 atoms, 256 k-points, 1,568-point k-mesh for the density of states): 3.2 min on 16 vCPUs (Intel Xeon)."]}}